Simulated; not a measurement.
{"formula": "Na4In3SbSe8", "space_group": "R-3m", "property": "electric field gradients and quadrupole couplings", "method": {"name": "r²SCAN+rVV10", "program": "dft", "known_error": "In our tests on 74 crystals, 83 quadrupole couplings of various elements lay typically 10% from the measured ones, and within 25% four times in five, though small ones can be far off."}, "notes": ["The gradients are for atoms at rest. Vzz is the tensor's principal value of largest size. A coupling is the size of eQVzz/h, for the isotope's tabulated quadrupole moment Q (Stone, IAEA, INDC(NDS)-0833, 2021). A site's number counts its element's sites in the structure's order.", "Spin–orbit coupling is left out, which can move the gradients at and beside In and Sb. In our tests it moved some heavy elements' by next to nothing, and Bi's in Bi₂Se₃ by over half.", "The remaining notes are on the crystal's structure and ground state.", "Without spin–orbit coupling, a narrow gap in r²SCAN+rVV10 of a compound of Sb, Te, Hg or Tl can be too wide as well as too narrow."], "values": {"sites": {"Na1": {"Vzz_1e21_V_per_m2": -0.28, "asymmetry": 0.0, "isotope": "23Na", "quadrupole_coupling_size_MHz": 0.705, "highest_NQR_line_MHz": 0.352}, "Na2": {"Vzz_1e21_V_per_m2": -0.152, "asymmetry": 0.2, "isotope": "23Na", "quadrupole_coupling_size_MHz": 0.383, "highest_NQR_line_MHz": 0.193}, "In": {"Vzz_1e21_V_per_m2": -0.71, "asymmetry": 0.53, "isotope": "115In", "quadrupole_coupling_size_MHz": 13.2, "highest_NQR_line_MHz": 2.15}, "Sb": {"Vzz_1e21_V_per_m2": 1.04, "asymmetry": 0.0, "Vzz_axis": "along c", "isotope": "121Sb", "quadrupole_coupling_size_MHz": 13.6, "highest_NQR_line_MHz": 4.09}, "Se1": {"Vzz_1e21_V_per_m2": -5.61, "asymmetry": 0.0}, "Se2": {"Vzz_1e21_V_per_m2": -3.52, "asymmetry": 0.3}}}, "structure": {"cell": {"a": 8.015, "c": 20.801}, "sites": [["Na", "3a", 0, 0, 0], ["Na", "9e", 0.5, 0, 0], ["In", "9d", 0.5, 0, 0.5], ["Sb", "3b", 0, 0, 0.5], ["Se", "6c", 0, 0, 0.2403], ["Se", "18h", 0.1623, 0.8377, 0.0905]], "relaxed_in": "r²SCAN+rVV10", "starting_structure": "a calculated one from the Alexandria database"}, "ground_state": {"method": "r²SCAN+rVV10", "program": "dft", "energy_above_hull_meV_per_atom": 13, "magnetic_order": "none"}, "notes_on_the_results": {"notes": ["By Löwdin's projections, Sb's p orbital along the axis of Vzz holds 0.79 electrons, and the two across it 0.78 each on average. These counts move charge from anions to cations, so they compare only between sites with like neighbours, and to about 0.03 electron. In our tests an imbalance of under 0.2 electron followed the gradient poorly."]}, "run_times": {"this_property": ["r²SCAN+rVV10 single point with electric field gradients (16 atoms, 100 k-points): 45 s on 4 vCPUs (Intel Xeon).", "r²SCAN+rVV10 single point (16 atoms, 100 k-points): 49 s on 4 vCPUs (Intel Xeon).", "Together these used 6.3 vCPU-minutes."]}}